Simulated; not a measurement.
{"reaction": "BiH2(SH) → BiH2 + SH", "what": "Loss of SH from dihydrido(sulfanyl)bismuth as a radical, in the gas", "ligands": {"SH": "sulfanyl"}, "about": "Each species is calculated as one uncharged molecule in vacuum, in its lowest form found, whatever its form in a real solid, liquid or vapour. Molecules are chosen to fill series, and some have never been made.", "series": ["Loss of SH from MH2(SH) as a radical, in the gas", "Loss of X from BiH2X as a radical, in the gas", "Loss of SH from Bi(SH)Z2 as a radical, in the gas"], "method": {"program": "The DFT code, in Gaussian basis sets, with all electrons and scalar relativity (X2C).", "structures": "Shapes, conformers and spins were searched with the learned potential OrbMol-v2. The lowest few of each spin were then relaxed in PBE0-D3(BJ), which also gave the harmonic vibrations. That used x2c-TZVPPall on C and H, and the energies' basis on other atoms.", "energies": "Single points on those structures, each with a search for lower electronic states, in x2c-TZVPPall (quadruple zeta from K on) with added diffuse functions, and with no counterpoise correction. Open shells are unrestricted, and so is a singlet where that lowers it. Each species has the spin that is lowest in ωB97M-V, which is the main method. ωB97M(2) is a double hybrid.", "CCSD(T)": "On restricted Hartree–Fock orbitals, in x2c-TZVPPall, plus MP2's change on going to x2c-QZVPPall with added diffuse functions. Hf to Hg instead have cc-pwCVTZ-PP and cc-pwCVQZ-PP, with core potentials. The valence is correlated, with any shells just under it, and the rest is frozen. It isn't extrapolated to a complete basis.", "thermal_terms": "An ideal gas at 1 bar, of rigid rotors with PBE0-D3(BJ)'s unscaled harmonic vibrations. The entropy of modes under about 100 cm⁻¹ is damped by Grimme's formula. Only one conformer counts, so entropies and free energies of floppy molecules are rough. All the methods share these terms, and the spin–orbit shift.", "charges_and_bond_orders": "Intrinsic charges and spin populations come from the DFT code's own form of intrinsic atomic orbitals, and bond orders are Wiberg–Mayer indices in similar orbitals.", "spin_orbit_coupling": "Its shift is that of self-consistent two-component PBE0, in a triple-zeta basis with spin–orbit core potentials on heavy atoms. A light degenerate radical has its first-order lowering instead, and a free F, Cl or Br atom has its hydride's shift plus that lowering (an atom's from the DFT code's built-in PBE atom)."}, "check_against_measurements": "This reaction counts as unchecked, as the check had too few cases like it. On 36 measured main-group bond enthalpies (nearly all to H, halogens or alkyls, and none of them to Ga or In), ωB97M-V is off by a mean of 10 kJ/mol (3.1%), and passes the marks that were set beforehand.", "check_of_the_search": "Of 139 random reactions that were searched again, with 2.5 times the effort and other random starts, 0 of 263 species and 2 of 32 saddles came out over 4 kJ/mol lower. The largest fall in a barrier was 41 kJ/mol (13%). The reaction enthalpies moved by a mean of 0.1 kJ/mol (0.04%). That leaves out 1 whose repeat hadn't ended.", "products_less_reactants": {"enthalpy_at_298_K_kJ_per_mol": {"ωB97M-V": 223.1, "PBE0-D3(BJ)": 228.6, "r²SCAN-D4": 222.2, "ωB97M(2)": 225.6, "CCSD(T)": 220.7}, "agreement": "The 5 values agree on its sign. They span 8 kJ/mol, or 4% of ωB97M-V's.", "its_parts_kJ_per_mol": {"ωB97M-V electronic energy": 241.7, "spin–orbit shift": -10.2, "PBE0-D3(BJ) zero-point energy": -13.6, "heating to 298 K": 5.1}, "PBE0-D3(BJ)_entropy_at_298_K_J_per_mol_K": 134, "ωB97M-V_Gibbs_energy_at_1_bar_kJ_per_mol": {"298 K": 183, "500 K": 155, "700 K": 128}, "D3(BJ)_dispersion's_part_of_PBE0's_value_kJ_per_mol": 5.9}, "the_broken_bond_in_PBE0-D3(BJ)": {"ligand": "SH", "distances_Å": {"Bi–S": 2.521}, "bond_order": 0.95, "relaxed_force_constant_N_per_m": 167, "ligand's_intrinsic_charge_e": -0.27, "ligand's_Bader_charge_e": -0.39, "electronic_energy_to_part_the_unrelaxed_fragments_kJ_per_mol": 247, "their_relaxation_afterwards_kJ_per_mol": {"the rest": 0, "the ligand": 0}}, "ceilings_on_the_rate": {"method": "A rough ceiling, as no path was searched: the equilibrium constant, times the rate at which the two products would rejoin if every collision of hard spheres 5 Å across did so, and at most kT/h. A barrier to rejoining, a change of spin or the need to line up makes the real rate lower, perhaps by powers of ten. It's the forward rate alone, in the high-pressure limit, so a small molecule at a reactor's pressure can be far slower, and a surface far faster. The rates aren't checked against measurements, and an error of 10 kJ/mol changes one 8-fold at 300 °C. The methods share their entropies, whose error can be tenfold too, and isn't in the spread.", "200 °C": {"log10_of_the_rate_per_s": {"ωB97M-V": -7.7, "PBE0-D3(BJ)": -8.3, "r²SCAN-D4": -7.6, "ωB97M(2)": -8.0, "CCSD(T)": -7.4}, "spread_across_methods_in_powers_of_ten": 0.9, "in_ωB97M-V": {"set_by": "the products' parting", "ΔH_kJ_per_mol": 223, "log10_of_the_prefactor_of_exp(−ΔH/RT)_per_s": 16.9}}, "300 °C": {"log10_of_the_rate_per_s": {"ωB97M-V": -3.4, "PBE0-D3(BJ)": -3.9, "r²SCAN-D4": -3.3, "ωB97M(2)": -3.7, "CCSD(T)": -3.2}, "spread_across_methods_in_powers_of_ten": 0.7, "in_ωB97M-V": {"set_by": "the products' parting", "ΔH_kJ_per_mol": 223, "log10_of_the_prefactor_of_exp(−ΔH/RT)_per_s": 16.9}}, "400 °C": {"log10_of_the_rate_per_s": {"ωB97M-V": -0.4, "PBE0-D3(BJ)": -0.9, "r²SCAN-D4": -0.4, "ωB97M(2)": -0.6, "CCSD(T)": -0.2}, "spread_across_methods_in_powers_of_ten": 0.6, "in_ωB97M-V": {"set_by": "the products' parting", "ΔH_kJ_per_mol": 222, "log10_of_the_prefactor_of_exp(−ΔH/RT)_per_s": 16.8}}}, "species": [{"species": "BiH2(SH)", "name": "dihydrido(sulfanyl)bismuth", "formula": "H3BiS", "spin": "singlet", "starts_relaxed": {"by the learned potential": 24, "by DFT, until clearly higher": 4}, "in_PBE0-D3(BJ)": {"bonds_to_the_centre": [{"ligand": "H", "count": 2, "distances_Å": {"Bi–H": 1.789}, "bond_order": 0.97, "relaxed_force_constant_N_per_m": 191, "ligand's_intrinsic_charge_e": -0.1}, {"ligand": "SH", "count": 1, "distances_Å": {"Bi–S": 2.521}, "bond_order": 0.95, "relaxed_force_constant_N_per_m": 167, "ligand's_intrinsic_charge_e": -0.27}], "angles_degrees": {"H–Bi–H": [89], "H–Bi–S": [93]}, "centre's_charge_e": {"intrinsic": 0.47, "Bader": 0.95}, "dipole_moment_D": 2.44, "highest_filled_level_eV": -7.11, "orbital_gap_eV": 5.64, "zero_point_energy_kJ_per_mol": 56.2, "entropy_at_298_K_J_per_mol_K": 304, "strongest_harmonic_infrared_bands_[cm⁻¹,km/mol]": [[316, 22], [531, 18], [756, 10], [783, 26], [1824, 420]], "atoms_Å": "Bi 0.000 0.000 0.000; H 0.918 -1.181 0.981; H 1.069 1.303 0.597; S -1.720 0.388 1.802; H -2.737 0.291 0.932"}}, {"species": "BiH2", "name": "bismuth dihydride", "formula": "H2Bi", "spin": "doublet", "⟨S²⟩_in_ωB97M-V": 0.753, "starts_relaxed": {"by the learned potential": 8, "by DFT, until clearly higher": 3}, "in_PBE0-D3(BJ)": {"bonds_to_the_centre": [{"ligand": "H", "count": 2, "distances_Å": {"Bi–H": 1.788}, "bond_order": 0.99, "relaxed_force_constant_N_per_m": 197, "ligand's_intrinsic_charge_e": -0.09}], "angles_degrees": {"H–Bi–H": [90]}, "centre's_charge_e": {"intrinsic": 0.19, "Bader": 0.57}, "centre's_intrinsic_spin_population": 1.06, "dipole_moment_D": 0.89, "highest_filled_level_eV": -6.08, "orbital_gap_eV": 3.09, "zero_point_energy_kJ_per_mol": 26.5, "entropy_at_298_K_J_per_mol_K": 243, "strongest_harmonic_infrared_bands_[cm⁻¹,km/mol]": [[773, 23], [1827, 461]], "atoms_Å": "Bi 0.000 0.000 0.000; H -1.733 -0.134 -0.418; H 0.311 -1.560 -0.816"}}, {"species": "SH", "name": "sulfanyl radical", "formula": "HS", "smiles": "[SH]", "spin": "doublet", "⟨S²⟩_in_ωB97M-V": 0.753}], "run_times": ["search over shapes, conformers and spins, with the learned potential OrbMol-v2, 3 runs (2 to 5 atoms): 11 to 27 s each on 4 vCPUs (AMD EPYC).", "PBE0-D3(BJ) relaxations and vibrations, in the DFT code, 3 runs (2 to 5 atoms): 5 to 178 s each on 4 vCPUs (AMD EPYC).", "single points in four functionals, with PBE0's charges and bond orders, in the DFT code, 3 runs (2 to 5 atoms): 8 to 44 s each on 4 vCPUs (AMD EPYC).", "PBE0 single points without and with spin–orbit coupling, in the DFT code, 3 runs (2 to 5 atoms): 4 to 5 s each on 4 vCPUs (AMD EPYC).", "CCSD(T) in a triple-zeta basis, and MP2 in a quadruple-zeta one, in the DFT code (5 atoms): 18 s on 8 vCPUs (AMD EPYC).", "CCSD(T) in a triple-zeta basis, and MP2 in a quadruple-zeta one, in the DFT code, 2 runs (2 to 3 atoms): 4 to 8 s each on 4 vCPUs (AMD EPYC).", "PBE0-D3(BJ) single points of the two unrelaxed fragments, in the DFT code (3 atoms): 5 s on 4 vCPUs (AMD EPYC)."]}